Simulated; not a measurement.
{"formula": "MnFeGe", "space_group": "P-3m1", "property": "core-level shift in X-ray photoemission", "of": {"line": "Ge 3d", "reference": "germanium, in space group 227"}, "method": {"name": "r²SCAN without spin–orbit coupling, with a core electron lifted to the Fermi level on one atom in a supercell of 48 atoms, and the valence electrons relaxed (ΔSCF). Our own script subtracts the reference crystal's result", "program": "VASP 6.6.1, with our DFT code and pydefect 0.10.1 for a charged supercell's images", "known_error": "Our only tests on magnets were ten lines of Fe, Co, Ni, NiO, Co₃Sn₂S₂, CuBi₂O₄ and VN (to which r²SCAN gives moments), of which divalent Cu's lay 1.5 eV below the measured one, and the others from 0.7 below to 0.4 above, while in ionic oxides without moments most lines were about 1 eV too high."}, "notes": ["The reference is counted from its valence band's top, so the shift is higher than it would be from its Fermi level, by up to its gap. The reference's hole is corrected for its periodic images, and that is subtracted with it.", "A positive shift is a higher binding energy than the reference's. The initial-state part is from the level's depth in the ground state, and the screening part is positive where the hole is screened less well than in the reference. Satellites, vibrations and surfaces are left out.", "The level's depth is from the crystal's own cell, and the screening part from two runs of the supercell with the same settings, with the hole and without. There the hole's atom is a species of its own, and the others may have softer PAW files.", "The reference was calculated at its measured structure.", "The remaining notes are on the crystal's structure and ground state.", "r²SCAN puts the magnetic metals Cr, Fe and Co too low in energy beside many of their compounds, so one that has been made can seem unstable, most of all where that element is among its competing phases.", "r²SCAN can give a metal moments that are too large, or that the real one lacks, and can choose the wrong order.", "r²SCAN's large moments on Mn made several metals' volumes over 5% too large in our tests."], "caution": "The crystal's structure or ground state is in some doubt; see the notes after the results.", "values": {"binding_energy_from_the_fermi_level_eV": 28.84, "binding_energy_shift_eV": -0.52, "initial_state_part_eV": -0.16, "screening_part_eV": -0.37, "counted_from": "the Fermi level", "reference_counted_from": "the valence band's top"}, "structure": {"cell": {"a": 4.133, "c": 5.323}, "sites": [["Mn", "1a", 0, 0, 0], ["Mn", "1b", 0, 0, 0.5], ["Fe", "2d", "1/3", "2/3", 0.2015], ["Ge", "2d", "1/3", "2/3", 0.7387]], "relaxed_in": "r²SCAN", "starting_structure": "a calculated one from the Open Quantum Materials Database"}, "ground_state": {"method": "r²SCAN", "program": "our DFT code", "energy_above_hull_meV_per_atom": 97, "magnetic_order": "ferrimagnetic"}, "notes_on_the_results": {"notes": ["The spins were started in the crystal's ferrimagnetic order. The reference, germanium, is calculated with no moments allowed, so any shift includes what the moments themselves do.", "The remaining notes are on the crystal's structure and ground state.", "The crystal's relaxation began in space group P6_3/mmc with 6 atoms in the primitive cell, and didn't keep that symmetry.", "The crystal lies 97 meV per atom above another structure of this formula, one built by analogy with a form of MnNiGe, in space group Pnma.", "Against the structure on which the magnetic orders were first compared, the lowest one's relaxation strains the crystal by up to 1.3% and shifts atoms by up to 0.26 Å."]}, "run_times": {"this_property": ["Our DFT code, r²SCAN DFPT permittivity and Born charges with their ground state (2 atoms, 9×9×9 k-mesh, 12×12×12 non-uniform k-mesh for the field's response in a reduced basis): 34 s on 4 vCPUs (Intel Xeon).", "pydefect, image-charge correction: 2 s on 4 vCPUs (AMD EPYC).", "Its runs, timed or not, include those on its reference."]}}